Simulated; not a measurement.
{"material": "amorphous ErYO₃ on 4H-SiC", "family": "amorphous insulators on GaN and silicon carbide", "design": {"channel": "4H-SiC", "host": "Y", "guest": "Er", "share": 0.5, "nitrogen": 0}, "what": "one cell of amorphous ErYO₃", "formula": "Er20Y20O60", "method": "Quenched from the melt with the learned potential PET-MAD, which also gave the vibrations, and relaxed with its cell in r²SCAN (our DFT code). The gap with vibrations is from one snapshot, so its difference from the gap at rest is noisy. A gap is at Γ. It passes over one filled level for every 20 anions, and up to as many empty ones that are spread over fewer than ten atoms. The optical permittivity is from r²SCAN in VASP.", "check_against_measurements": {"summary": "Barriers for holes were compared with 18 photoemission values from three groups, mostly of simple oxides on GaN. A change of insulator within one group's values was 0.63 eV off, against 1.03 eV for predicting no change, but among the metal oxides alone it was hardly better than predicting no change. Barriers for electrons failed the same check (1.6 eV off, no better than no change), and oxynitrides, the interface's own dipole and the other properties are unchecked.", "properties": {"barrier for holes": {"bar": "missed, with an error in a change of 0.63 eV, where 0.5 was allowed and predicting no change gives 1.03", "least_change_taken_as_resolved": "0.65 eV"}}, "failed": {"barrier for electrons": "an error in a change of 1.63 eV, against a bar of 0.50 and 1.60 for predicting no change"}}, "known_limit": "Against 12 measured cases on GaN and SiC, ten of this method's conduction edges were within about 0.8 eV, as often high as low. MgO's was about 3 eV too low, and that of an oxide of Al and Ti 1.5 eV too high. So a change in the barrier for electrons between insulators was no better than predicting none. Where our DFT code holds a lanthanide's 4f shell in the core, it uses pslibrary's PAW files with an added f projector. That projector was set by agreement with VASP, so a repeat in VASP isn't wholly independent.", "caveats": ["The learned potential treated Er as Y. DFT has Er with its 4f shell in the core, so the edges leave out any 4f levels.", "By our own rule, a cell is partly crystallised if its cations' strongest Bragg peak is over half a perfect crystal's. Glassy ones have 0.15 to 0.4 of it, and some lie between.", "The hybrid's gaps of these glasses can miss those of real films by about 2 eV either way. Silica's is 9.9 eV against a measured 8.9 (Afanas'ev and Stesmans, 2000), and MgO's barriers on GaN are 2.3 eV for holes and 0.1 for electrons, against a measured 1.2 and 2.8 (Supardan and colleagues, 2019)."], "quench_ps": 13.8, "partly_crystallised": true, "density_g_cm3": 6.779, "optical_permittivity_zz": 3.718, "gap_ev": {"r2scan": 3.41, "hse06": 4.394, "dielectric_dependent_pbe0": 5.286, "dielectric_dependent_pbe0_with_vibrations": 4.88}, "cations": {"Er": {"anions_around": 6.05, "median_bond_angstrom": 2.261}, "Y": {"anions_around": 5.9, "median_bond_angstrom": 2.283}}, "largest_force_left_ev_angstrom": 0.051, "structure_from_learned_potential": {"lattice_angstrom": [[11.449, 0.0, 0.0], [0.0, 11.449, 0.0], [0.0, 0.0, 11.449]], "sites_fractional": [["Y", 0.2017, 0.7884, 0.6251], ["Y", 0.2686, 0.8043, 0.348], ["O", 0.627, 0.4047, 0.2948], ["Er", 0.7761, 0.0407, 0.3842], ["Er", 0.9833, 0.3334, 0.2244], ["O", 0.8276, 0.4169, 0.6841], ["Y", 0.9865, 0.5255, 0.7354], ["Er", 0.7078, 0.2643, 0.1833], ["O", 0.2268, 0.6667, 0.0162], ["O", 0.8448, 0.1655, 0.7342], ["Y", 0.2958, 0.556, 0.8608], ["O", 0.0608, 0.6534, 0.5962], ["Y", 0.9779, 0.7801, 0.2622], ["Er", 0.1844, 0.0507, 0.0943], ["O", 0.8248, 0.4242, 0.1521], ["O", 0.8861, 0.4196, 0.394], ["O", 0.4093, 0.43, 0.4226], ["Y", 0.3591, 0.0445, 0.538], ["O", 0.3467, 0.4564, 0.6934], ["O", 0.3161, 0.9439, 0.7038], ["Er", 0.876, 0.2854, 0.5587], ["Er", 0.576, 0.2946, 0.4521], ["Y", 0.6953, 0.0194, 0.6635], ["O", 0.9824, 0.6827, 0.9049], ["O", 0.7487, 0.8959, 0.5193], ["O", 0.8746, 0.1746, 0.263], ["O", 0.1956, 0.1927, 0.4759], ["O", 0.5979, 0.6311, 0.4071], ["Er", 0.3113, 0.0893, 0.8261], ["O", 0.5571, 0.6853, 0.6555], ["Y", 0.3893, 0.785, 0.0564], ["O", 0.6395, 0.4117, 0.8523], ["Er", 0.6929, 0.8161, 0.1641], ["O", 0.0633, 0.8683, 0.7286], ["Er", 0.7654, 0.55, 0.3074], ["Er", 0.5705, 0.8195, 0.4648], ["Y", 0.9932, 0.0461, 0.7138], ["Y", 0.8224, 0.7938, 0.8698], ["O", 0.3595, 0.6866, 0.2217], ["Er", 0.6907, 0.5471, 0.7131], ["O", 0.0328, 0.9537, 0.9914], ["O", 0.6072, 0.6309, 0.1524], ["Y", 0.5797, 0.5513, 0.9817], ["Y", 0.0912, 0.3067, 0.941], ["Er", 0.3987, 0.2735, 0.0557], ["Y", 0.4675, 0.8231, 0.7536], ["O", 0.6438, 0.1567, 0.321], ["O", 0.5239, 0.9505, 0.5967], ["O", 0.3622, 0.2002, 0.675], ["O", 0.1321, 0.9293, 0.2484], ["O", 0.6052, 0.9356, 0.8216], ["O", 0.0693, 0.4501, 0.0831], ["O", 0.2856, 0.931, 0.9744], ["O", 0.1256, 0.6636, 0.3081], ["O", 0.8968, 0.6823, 0.4093], ["O", 0.4705, 0.6878, 0.9164], ["O", 0.636, 0.9157, 0.3127], ["Y", 0.0902, 0.0593, 0.3981], ["Er", 0.788, 0.2953, 0.8535], ["O", 0.1355, 0.4111, 0.3179], ["O", 0.2771, 0.7236, 0.7813], ["Y", 0.4805, 0.3321, 0.7665], ["O", 0.4348, 0.1769, 0.4173], ["O", 0.8372, 0.6671, 0.7019], ["O", 0.7115, 0.181, 0.5387], ["O", 0.4079, 0.9261, 0.3805], ["Y", 0.1313, 0.809, 0.9055], ["Y", 0.9009, 0.7879, 0.5848], ["O", 0.3114, 0.1517, 0.2056], ["O", 0.2483, 0.1976, 0.9735], ["O", 0.4218, 0.4285, 0.9355], ["O", 0.481, 0.1706, 0.8853], ["O", 0.8523, 0.6784, 0.1669], ["O", 0.7384, 0.6235, 0.9132], ["O", 0.8433, 0.9197, 0.7311], ["O", 0.3558, 0.4191, 0.1824], ["O", 0.7651, 0.9137, 0.0175], ["O", 0.0409, 0.1885, 0.0957], ["Er", 0.4412, 0.5573, 0.5607], ["Er", 0.4923, 0.0549, 0.2636], ["O", 0.1825, 0.9282, 0.4891], ["O", 0.5763, 0.4174, 0.6131], ["O", 0.5482, 0.1793, 0.1151], ["O", 0.9271, 0.4054, 0.8975], ["Er", 0.2966, 0.2959, 0.3406], ["O", 0.8658, 0.9304, 0.2466], ["Er", 0.9036, 0.5504, 0.0246], ["Er", 0.4843, 0.5425, 0.2775], ["Y", 0.2081, 0.5481, 0.175], ["Er", 0.0395, 0.5364, 0.4417], ["O", 0.5247, 0.9177, 0.1011], ["O", 0.7665, 0.1711, 0.0078], ["O", 0.949, 0.0814, 0.5208], ["O", 0.1243, 0.1804, 0.7704], ["Er", 0.2029, 0.3156, 0.6522], ["O", 0.3391, 0.7125, 0.5031], ["O", 0.0449, 0.4006, 0.5869], ["Y", 0.6077, 0.0448, 0.9777], ["Y", 0.8966, 0.047, 0.091], ["O", 0.1487, 0.4399, 0.8147]]}, "structure_after_r2scan": {"lattice_angstrom": [[11.849, -0.038, 0.022], [-0.038, 10.705, -0.022], [0.022, -0.022, 11.747]], "sites_fractional": [["Y", 0.2025, 0.7913, 0.6532], ["Y", 0.2668, 0.7982, 0.3689], ["O", 0.6402, 0.4202, 0.2928], ["Er", 0.7733, 0.0538, 0.3716], ["Er", 0.9849, 0.3261, 0.2278], ["O", 0.8262, 0.415, 0.6867], ["Y", 0.9978, 0.5488, 0.7422], ["Er", 0.7054, 0.2738, 0.1746], ["O", 0.2268, 0.6542, 0.0259], ["O", 0.8566, 0.1657, 0.7296], ["Y", 0.2809, 0.5489, 0.8656], ["O", 0.0495, 0.682, 0.5859], ["Y", 0.9877, 0.7934, 0.2412], ["Er", 0.1803, 0.0436, 0.1182], ["O", 0.8379, 0.423, 0.1585], ["O", 0.9055, 0.4122, 0.3951], ["O", 0.4306, 0.4456, 0.4094], ["Y", 0.3776, 0.0435, 0.5534], ["O", 0.3419, 0.451, 0.6997], ["O", 0.3513, 0.9081, 0.7184], ["Er", 0.8885, 0.2957, 0.5579], ["Er", 0.5864, 0.3025, 0.4438], ["Y", 0.7217, 0.031, 0.6503], ["O", 0.9484, 0.6874, 0.907], ["O", 0.7516, 0.9043, 0.5055], ["O", 0.8555, 0.1787, 0.2431], ["O", 0.2218, 0.2145, 0.4907], ["O", 0.6359, 0.6752, 0.334], ["Er", 0.2806, 0.0577, 0.8361], ["O", 0.5582, 0.6828, 0.6048], ["Y", 0.3895, 0.7791, 0.0611], ["O", 0.6379, 0.4077, 0.8396], ["Er", 0.683, 0.8068, 0.1724], ["O", 0.1254, 0.9275, 0.7894], ["Er", 0.7883, 0.552, 0.3036], ["Er", 0.5828, 0.829, 0.4546], ["Y", 0.0056, 0.0496, 0.7012], ["Y", 0.7973, 0.802, 0.8519], ["O", 0.357, 0.6891, 0.2332], ["Er", 0.6849, 0.5395, 0.6931], ["O", 0.03, 0.9043, 0.075], ["O", 0.5643, 0.6481, 0.1049], ["Y", 0.5557, 0.5585, 0.944], ["Y", 0.0846, 0.2924, 0.9435], ["Er", 0.3921, 0.2596, 0.0542], ["Y", 0.516, 0.8208, 0.7453], ["O", 0.6406, 0.1703, 0.3138], ["O", 0.5468, 0.9641, 0.5982], ["O", 0.3445, 0.1823, 0.6949], ["O", 0.1409, 0.9374, 0.2829], ["O", 0.6496, 0.9463, 0.8113], ["O", 0.0686, 0.4476, 0.0922], ["O", 0.268, 0.9219, 0.9967], ["O", 0.1258, 0.6641, 0.3052], ["O", 0.9092, 0.675, 0.3951], ["O", 0.4278, 0.6935, 0.8876], ["O", 0.6358, 0.9326, 0.3067], ["Y", 0.1156, 0.0746, 0.4199], ["Er", 0.7919, 0.2996, 0.8452], ["O", 0.1435, 0.3962, 0.3183], ["O", 0.1593, 0.6701, 0.7911], ["Y", 0.4712, 0.311, 0.7708], ["O", 0.4455, 0.1796, 0.4225], ["O", 0.8321, 0.6614, 0.6898], ["O", 0.7287, 0.1926, 0.5231], ["O", 0.4187, 0.9149, 0.3948], ["Y", 0.1149, 0.7976, 0.9344], ["Y", 0.8877, 0.7766, 0.5593], ["O", 0.3162, 0.1453, 0.2146], ["O", 0.2375, 0.1843, 0.9849], ["O", 0.4161, 0.4155, 0.9296], ["O", 0.4616, 0.1461, 0.8945], ["O", 0.8444, 0.6766, 0.1629], ["O", 0.6535, 0.6753, 0.8329], ["O", 0.8725, 0.9108, 0.7107], ["O", 0.3665, 0.4154, 0.1824], ["O", 0.7572, 0.9051, 0.0219], ["O", 0.0376, 0.175, 0.1035], ["Er", 0.4258, 0.546, 0.564], ["Er", 0.4949, 0.0567, 0.2654], ["O", 0.1983, 0.9424, 0.5211], ["O", 0.5618, 0.4039, 0.6121], ["O", 0.5471, 0.1861, 0.1141], ["O", 0.9249, 0.4078, 0.9035], ["Er", 0.313, 0.3002, 0.3441], ["O", 0.858, 0.9275, 0.2519], ["Er", 0.922, 0.5449, 0.0371], ["Er", 0.4992, 0.5517, 0.2602], ["Y", 0.2149, 0.541, 0.1845], ["Er", 0.0495, 0.541, 0.4419], ["O", 0.5217, 0.9187, 0.1035], ["O", 0.7615, 0.1783, 0.0014], ["O", 0.9653, 0.1003, 0.5174], ["O", 0.1209, 0.1809, 0.7801], ["Er", 0.1998, 0.3152, 0.6642], ["O", 0.3013, 0.6856, 0.5213], ["O", 0.05, 0.4115, 0.5941], ["Y", 0.6075, 0.0466, 0.9789], ["Y", 0.8868, 0.0406, 0.0978], ["O", 0.1437, 0.425, 0.8216]]}, "run_times": ["r²SCAN and HSE06 on the channel's crystal in our DFT code (8 atoms): 8 s on 16 vCPUs (Intel Xeon).", "melt, quench and vibrations of the glass with PET-MAD, 6 runs (100 atoms): 722 to 1,623 s each on 4 vCPUs (Intel Xeon).", "r²SCAN relaxation of the glass in our DFT code, 6 runs (100 atoms): 269 to 690 s each on 16 vCPUs (Intel Xeon).", "levels of the glass in our DFT code, once with HSE06 and twice with dielectric-dependent PBE0, 6 runs (100 atoms): 216 to 736 s each on 16 vCPUs (AMD EPYC, Intel Xeon).", "melt and quench of the insulator on the channel with PET-MAD, 10 runs (270 atoms): 977 to 1,685 s each on 16 vCPUs (AMD EPYC, Intel Xeon).", "r²SCAN relaxation of the stack in our DFT code, 10 runs (366 atoms): 201 to 440 s each on 16 vCPUs (AMD EPYC, Intel Xeon)."]}